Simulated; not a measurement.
{"formula": "Ti6IrIn", "space_group": "Pm-3", "property": "relaxed structure and formation energy", "method": {"name": "r²SCAN", "program": "dft", "known_error": "On alloys and other crystals with few anions or none in our tests, it missed measured formation enthalpies by 0.05 eV per atom and volumes by 1.5% on average. Its competing phases and elements may have used any of our builds. Put on one zero, their energies agreed within 0.13 meV per atom in nine of ten, but about one magnetic run in fifty ended in another state."}, "notes": ["A learned potential took the relaxation's first steps, and DFT finished it. No distortion of lower symmetry was looked for, except any that an order of spins or orbitals brings, so the crystal may be unstable against one.", "The values with spin–orbit coupling rest on a further run, with no atom moved and the spins started along c. All the others leave it out.", "The hull is built from a list of measured and predicted phases of these elements, in the same method. Most of those were relaxed by a learned potential and then loosely by DFT, which in a few left the potential's cell as it was.", "In our tests the cohesive energies of 22 transition metals missed by 0.4 eV per atom on average, and a compound carries its elements' errors in proportion.", "The states at the Fermi level are averaged over about 0.1 eV.", "The formation energy is relative to ω-Ti (lower in r²SCAN than its usual form), fcc Ir and tetragonal In.", "Our list of phases has no other structure of this formula, so none was compared."], "caution": "Some of these results are doubtful; see the notes after them.", "values": {"formation_energy_eV_per_atom": -0.363, "energy_above_hull_meV_per_atom": 43, "cohesive_energy_eV_per_atom": 5.07, "band_gap_eV": 0.0, "states_at_fermi_level_per_eV_per_atom": 1.16, "unenhanced_sommerfeld_coefficient_mJ_per_K2_per_mol_of_atoms": 2.73, "density_g_per_cm3": 7.39, "volume_Å3_per_atom": 16.69, "magnetic_order": "antiferromagnetic", "kind_of_order_is_decided_in_this_method": true, "net_moment_μB_per_formula_unit": 0.0, "formation_energy_with_spin_orbit_eV_per_atom": -0.368, "band_gap_with_spin_orbit_eV": 0.0, "states_at_fermi_level_with_spin_orbit_per_eV_per_atom": 1.15, "dimensions_of_bonding": 3, "is_polar": false, "nearest_neighbours_Å": {"Ti–Ti": 2.41, "Ti–Ir": 2.83, "Ti–In": 2.89}, "neighbours": {"Ti": "10 Ti (1 at 2.41, 1 at 2.70 and 8 at 3.13 Å), 2 Ir at 2.83 Å and 2 In at 2.89 Å", "Ir": "12 Ti at 2.83 Å [distorted icosahedron]", "In": "12 Ti at 2.89 Å [icosahedron]"}, "lowest_mixture_of_other_formulas": [{"formula": "Ti3In", "space_group": "I4/mmm", "share_of_atoms": 0.5, "formation_energy_eV_per_atom": -0.197, "structure_is_from": "the Materials Project"}, {"formula": "Ti3Ir", "space_group": "Pm-3n", "share_of_atoms": 0.5, "formation_energy_eV_per_atom": -0.614, "structure_is_from": "the Materials Project"}], "energy_above_that_mixture_meV_per_atom": 43}, "structure": {"cell": {"a": 5.112}, "sites": [["Ti", "6f", 0.2361, 0, 0.5], ["Ir", "1a", 0, 0, 0], ["In", "1b", 0.5, 0.5, 0.5]], "relaxed_in": "r²SCAN", "before_relaxation": {"source": "a calculated one from the Open Quantum Materials Database", "space_group": "Pm-3", "cell": {"a": 5.101}, "sites": [["Ti", "6f", 0.2371, 0, 0.5], ["Ir", "1a", 0, 0, 0], ["In", "1b", 0.5, 0.5, 0.5]]}}, "notes_on_the_results": {"notes": ["DFT often gives a metal weak moments that the real one lacks, so this one's may not be real.", "In its magnetic order, a distortion strains the crystal by up to 0.5% and shifts atoms by up to 0.01 Å, which is averaged out in the structure that is given."]}, "run_times": {"relaxation_and_ground_state": ["The learned potential PET-MAD, first guess at the structure, which DFT may not use (8 atoms): 14 s on 4 vCPUs (AMD EPYC).", "r²SCAN single point, 8 runs (8 atoms): from 4 s (250 k-points, light settings) to 38 s (250 k-points, spin-polarised, light settings) on 4 vCPUs (AMD EPYC), summing to 2.1 min.", "r²SCAN single point, 2 runs (16 atoms, 5×5×5 k-mesh, spin-polarised, light settings): 11 to 15 s each on 16 vCPUs (AMD EPYC).", "r²SCAN relaxation, 5 runs (spin-polarised): from 10 s (8 atoms, 250 k-points, 5 steps) to 32 s (16 atoms, 7×7×7 k-mesh, 2 steps) on 16 vCPUs (AMD EPYC), summing to 90 s.", "r²SCAN single point with band energies (16 atoms, 7×7×7 k-mesh, bands at 145 k-points, spin-polarised): 61 s on 16 vCPUs (AMD EPYC).", "r²SCAN single point with density of states (16 atoms, 4×4×4 k-mesh, 8×8×8 k-mesh for the density of states, spin-polarised): 16 s on 16 vCPUs (AMD EPYC).", "r²SCAN+SOC single point with density of states (16 atoms, 4×4×4 k-mesh, 8×8×8 k-mesh for the density of states): 2.7 min on 16 vCPUs (AMD EPYC).", "Together these used 1.7 vCPU-hours."]}}